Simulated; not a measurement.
{"formula": "TeO2", "space_group": "C2/c", "property": "point defect", "of": {"defect": "Nb on Te's site"}, "method": {"name": "HSE06 supercell at one k-point, with the atoms held where r²SCAN+rVV10 left them after a search in PBEsol, and corrected for its size", "program": "VASP 6.6.1, with our DFT code for the band gap and the permittivities, and pydefect 0.10.1 for the correction"}, "notes": ["Charges from +1 to −3 were calculated, in a supercell of 48 atoms whose images lie 9.5 Å apart. There, at one mean-value k-point, away from Γ, VASP relaxed 20 defect structures with PBEsol, and then, with r²SCAN+rVV10, the best at each charge that the defect held. A relaxation stops, often at its first step in the second functional, once it is predicted to gain under 4 meV more in the first or 8 meV in the second, and that gain is counted. One that runs out of steps may have up to 50 meV left. The size correction (after Kumagai and Oba) uses a static permittivity of 5 to 21 by axis.", "Each charge's spin was chosen at a k-point that splits degenerate levels, and in PBEsol unless another came close there, so a higher one may be the true one. Only the nearest neighbours are listed, so longer bonds may be left out.", "The remaining notes are on the crystal's structure and ground state.", "The gap in r²SCAN+rVV10 is typically 20 to 30% too narrow, by our tests."], "caution": "Some of these results are doubtful; see the notes after them.", "values": {"host_band_gap_eV": 3.77, "stable_charges": [1, -1, -3], "transition_levels": [{"charges": "+1/-1", "above_valence_band_eV": 2.03, "below_conduction_band_eV": 1.74}, {"charges": "-1/-3", "above_valence_band_eV": 3.51, "below_conduction_band_eV": 0.26}]}, "structure": {"cell": {"a": 7.236, "b": 4.925, "c": 5.256, "beta": 101}, "sites": [["Te", "4e", 0, 0.1785, 0.25], ["O", "8f", 0.1559, 0.0791, 0.6155]], "relaxed_in": "r²SCAN+rVV10", "starting_structure": "a calculated one from the Alexandria database"}, "ground_state": {"method": "r²SCAN+rVV10", "program": "our DFT code", "energy_above_hull_meV_per_atom": 11, "magnetic_order": "none"}, "notes_on_the_results": {"notes": ["VASP then ran HSE06 on five of the defect's structures and on the perfect cell, with the atoms held. Those are the states that were stable in r²SCAN or might become so, with any other spin that lay lowest in PBEsol but that neither of the two could hold, and the hybrid hasn't tested any other charge. The valence-band top is the perfect cell's highest level, moved by r²SCAN's step from its k-point to the true top, and the gap of 3.8 eV is HSE06's by our DFT code. These values leave out spin–orbit coupling, which narrows the ground state's gap by 0.05 eV.", "As the Fermi level rises through the gap, the defect's charge goes from +1 to −1, then −3. (+1/−1) lies 2.03 eV above the valence-band top and 1.74 eV below the conduction-band bottom. It takes more than one electron at once (negative U), and there the charge 0 lies 0.15 eV higher. (−1/−3) lies 3.51 eV above the valence-band top and 0.26 eV below the conduction-band bottom. It takes more than one electron at once (negative U), and there the charge −2 lies 0.24 eV higher.", "Counting from the valence-band top, the study from r²SCAN+rVV10's energies, in the same gap, has (+1/−1) at 1.90 eV; (−1/−3) at 3.36 eV.", "At a charge of +1, it has 5 O at 1.90 to 2.27 Å, where Te had 4 O at 1.92 to 2.09 Å. At a charge of −1, it has 5 O at 1.79 to 2.15 Å, where Te had 4 O at 1.92 to 2.09 Å, and lies 0.3 Å off the site, and one O atom has moved 2.2 Å off its site. At a charge of −3, it has 5 O at 1.80 to 2.19 Å, where Te had 4 O at 1.92 to 2.09 Å, and lies 0.3 Å off the site, and one O atom has moved 2.2 Å off its site.", "At a charge of +1, HSE06 leaves a force of 1.0 eV/Å, net of any in the perfect cell, on an atom, so that state might gain up to some tenths of an eV by relaxing.", "At a charge of +1 and −3 at least one starting structure didn't settle, or rearranged the whole cell, and is left out. Where Nb has a partly filled d or f shell, its levels are less sure, since its structures and spins come from semilocal functionals, and a hybrid too can misplace such a shell. That near the conduction-band bottom, and at so high a charge, (−1/−3) may not lie in the gap at all, given the error of the correction for the cell's size.", "In the study in r²SCAN, the last electron at a charge of −3 is bound hardly more deeply, if at all, than one that traps itself in the perfect crystal, which gains 0.29 eV with its self-interaction avoided. So it may belong or pass to the host, and that charge may not be stable. HSE06 often makes so wide a gap too narrow, by a few tenths of an eV or, in the widest, by over 2 eV, so levels may lie further from one edge or both than is given, and one just inside the true gap may be missed.", "The remaining notes are on the crystal's structure and ground state.", "The crystal lies 11 meV per atom above another structure of this formula, a measured one (COD 1530871) in space group P4_32_12, whose strongest bonds, judged by their lengths, form a three-dimensional network."], "on_the_method": {"known_error": "Twenty donors' levels were 0.13 eV from measured ones on average, but the eight deeper than 0.1 eV were 0.3 off and the worst 1.2."}}, "run_times": {"this_property": ["Our DFT code, r²SCAN single point, 2 runs (6 atoms): 4 s (128 k-points) and 5 s (400 k-points) on 4 vCPUs (AMD EPYC).", "Our DFT code, r²SCAN single point with band energies, 3 runs (6 atoms, 128 k-points): from 5 s (bands at 58 k-points) to 10 s (bands at 180 k-points) on 4 vCPUs (AMD EPYC), summing to 20 s.", "Our DFT code, HSE06 single point with band energies (6 atoms, 75 k-points, bands at 4 k-points): 20 s on 16 vCPUs (AMD EPYC).", "Our DFT code, r²SCAN single point with band energies (6 atoms, 192 k-points, bands at 4 k-points): 8 s on 4 vCPUs (AMD EPYC).", "Our DFT code, r²SCAN DFPT Γ-point phonons, permittivity and Born charges with their ground state (6 atoms, 128 k-points, further k-points of its own for the field's response): 16 s on 16 vCPUs (AMD EPYC).", "pydefect, finite-size charge corrections, 25 runs: 2 to 3 s each on 4 vCPUs, summing to 67 s.", "Its runs, timed or not, include those on the perfect crystal, and the semilocal search for the defect's structures."]}}